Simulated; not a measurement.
{"formula": "La4As2Cl3", "space_group": "P-3m1", "property": "plasma frequency and Fermi velocity", "method": {"name": "r²SCAN+rVV10", "program": "The DFT code and BoltzTraP2 26.3.1", "known_error": "In our tests on 28 metals, its plasma frequencies missed the measured ones by 13% in the median and were mostly too high, most of all in the magnets Fe and FeSn, at 1.7 and 2.6 times the measured."}, "notes": ["BoltzTraP2 interpolated the bands from 680 irreducible k-points. The sums over the Fermi surface are at 300 K, without spin–orbit coupling. The plasma frequency is Drude's, unscreened. All electrons are taken to have one mean free path λ, which isn't calculated. Correlations that make electrons heavier are left out."], "structure": {"cell": {"a": 4.291, "c": 16.136}, "sites": [["La", "2c", 0, 0, 0.3156], ["La", "2d", "1/3", "2/3", 0.108], ["As", "2d", "1/3", "2/3", 0.7878], ["Cl", "1a", 0, 0, 0], ["Cl", "2d", "1/3", "2/3", 0.416]], "relaxed_in": "r²SCAN+rVV10", "starting_structure": "a calculated one from the Alexandria database"}, "values": {"plasma_frequency_eV": 2.96, "rms_fermi_velocity_1e5_m_per_s": 4.5, "resistivity_times_mean_free_path_1e-16_ohm_m2": 26.7, "lowest_plasma_frequency_eV": 0.28, "highest_plasma_frequency_eV": 3.62, "resistivity_times_mean_free_path_along_best_axis_1e-16_ohm_m2": 17.9, "resistivity_times_mean_free_path_along_worst_axis_1e-16_ohm_m2": null}, "ground_state": {"method": "r²SCAN+rVV10", "program": "dft", "energy_above_hull_meV_per_atom": 4, "magnetic_order": "none"}, "notes_on_the_results": {"notes": ["The plasma frequency is 3.62 eV in the ab plane and 0.28 along c, with a root mean square of 2.96. On their own k-mesh, these sums have 0.47 states per eV and atom at the Fermi level.", "The resistivity times λ is 17.9 × 10⁻¹⁶ Ω m² in the ab plane and 2400 along c, with a harmonic mean of 26.7. A product of over 999 isn't given as a value, since it is only rough, and the k-mesh's noise can make it far too low."]}, "run_times": {"this_property": ["r²SCAN+rVV10 single point with band energies, 7 runs (9 atoms, 225 k-points): from 9 s (bands at 42 k-points) to 57 s (bands at 320 k-points) on 16 vCPUs, summing to 2.9 min.", "BoltzTraP2, band interpolation and Boltzmann transport, 4 runs (9 atoms, 4 bands): from 2 s (42 irreducible k-points) to 4 s (680 irreducible k-points) on 4 vCPUs (AMD EPYC), summing to 11 s.", "Together these used 48 vCPU-minutes."]}}